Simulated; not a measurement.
{"title": "Selective deposition: binding and first reactions of AlH₃(NMe₃) [trihydrido(trimethylamine)aluminium] on methylated amorphous SiO₂ (a model of SiOCH), with 2.8 Si–CH₃ and 1.4 OH per nm²", "notation": "A star marks what is bound to the surface. NMe₃ is trimethylamine.", "series": [{"series": "Selective deposition: AlH₃(NMe₃) [trihydrido(trimethylamine)aluminium] on each surface", "what_changes": "the surface"}, {"series": "Selective deposition: each precursor on methylated amorphous SiO₂ (a model of SiOCH), with 2.8 Si–CH₃ and 1.4 OH per nm²", "what_changes": "the precursor"}], "method": {"slab": "The slab was cut from a glass that the learned potential PET-MAD-S 1.6 quenched from the melt, and that r²SCAN+rVV10 relaxed to zero stress. Its lower part is held, and the cut bonds there are capped with H or OH. That potential chose which silanols to condense, and CH₃ then took the place of four of the six OH that were left. One OH lies in the open, and the other is sheltered, on a Si that also bears a CH₃. r²SCAN+rVV10 relaxed that, and found none of a learned potential's annealed forms lower. For this record DFT relaxed all but the 34 held atoms of the slab's 109 (Si₂₉C₄H₂₀O₅₆), in a periodic cell of 12.05 by 12.04 Å at 91° (1.45 nm²) that is 30 Å high.", "dft": "Plane-wave PAW DFT in our DFT code, with a cutoff of 540 eV (around which the plane waves fade out), the Γ point alone, Gaussian smearing of 0.01 eV and a dipole correction. Each gas is one molecule in a box, at the same cutoff. Structures were converged on r²SCAN+rVV10's own forces, to 0.03 eV/Å unless a doubt says otherwise, by our optimiser, in which a learned potential only chooses the next point. Each energy is then a single point with a search for lower electronic states, magnetic ones included. The values in HSE06-D3(BJ), optB88-vdW, rev-vdW-DF2 and ωB97M-V are such single points on r²SCAN+rVV10's structures, and not those methods' own minima or saddles. VASP 6.6.1 repeated r²SCAN+rVV10's single points, with its own PAW datasets and a cutoff of 600 eV.", "search_for_poses": "Poses of the whole molecule were proposed by the learned potential PET-MAD-S 1.6.0 and another learned potential, from 240 starts and by brief heating. DFT relaxed 7 of the lowest. The bound state is the lowest that stayed whole, of those and of the reactions' own starts, and a lower one may exist.", "search_for_reactions": "The sorts of reaction were chosen by rule, from the molecule's groups and the face's sites. Each was searched with the potential PET-MAD (PET-MAD-S 1.6, learned from r²SCAN without spin), with D3(BJ) added, from many docked starts at a few sites of each kind and from the lowest poses, by climbing from half-made bonds and by driving them. A second search with a learned potential proposed further paths. DFT followed the likeliest paths of the likeliest sorts, going by their tops and by how firmly their products are held. A product is its own path's, and a lower one may lie at another site. A saddle has a negative curvature in DFT, and was followed down on both sides. No barrier was searched for between the gas, the bound state and a path's own start. A lower path, or another reaction altogether, may exist.", "warnings": "The optimiser's points go through the program's interface for dynamics, which can warn of a trajectory's energy whenever the search jumps to an unrelated structure. A real change of electronic state at a given structure shows against its single point, and is then listed as a doubt.", "states": "All of these are r²SCAN+rVV10's, unless a key names another method. An atom's number is its place in the cell, and a bonded neighbour is any atom within about 1.3 times the sum of the covalent radii, which at a saddle can be a mere contact. Energies count from the surface before the step, with any arriving gas far away. An imaginary wavenumber is from DFT's curvature along a direction that the optimiser's model gave, so its size is a lower limit. A slab's gap and edges are those of the whole thin slab at its k-points, surface states and underside included, so they aren't the material's own. Where a molecule has no bound empty level, its LUMO is a state of its box. The dipole is the whole cell's, and is positive where its positive end is on top. Lists of vibrations hold the other atoms still, and so can give a smaller imaginary one. Positions are those of the molecule and the atoms that hold it, with the vacuum along +z."}, "known_errors": ["This method's transition states missed our check against measurements: r²SCAN+rVV10 put 18 of 19, mostly of small molecules on silicon and metals, lower against the gas than experiments do, and was off by 0.38 eV on average (76% of their mean size, or 3.7 decades in a rate at 250 °C), and rev-vdW-DF2 by 0.30 eV (59%). A second check judged r²SCAN+rVV10's mean errors by pass marks that we fixed beforehand. Its measurements are mostly of small molecules, and its desorptions mostly of weakly bound ones, near 200 K. The 55 free-energy barriers to desorption from metals were 22% off, mostly too high, which passes, but is no better than guessing one value for all (rev-vdW-DF2 was 30% off, mostly too low, and misses). Without Au and Ag r²SCAN+rVV10's error is 32%, which would miss. The 31 on bare oxides and graphite were 18% off, which passes (rev-vdW-DF2 was 29% off, and misses). The 20 prefactors of desorption were 1.5 decades off, mostly too high, which only just passes, but is no better than guessing one value for all. The 16 free-energy barriers to a first reaction on metals were 26% off, mostly too low, which misses (rev-vdW-DF2 was 26% off, mostly too low, and misses). The 14 free-energy barriers to a layer's decomposition on metals were 51% off, mostly too high, which misses, and is no better than guessing one value for all (rev-vdW-DF2 was 50% off, and misses). The worst was four times too high, in a perfect layer that left its fragments no free site, and 3 more layers gave no value. The 10 chances that a precursor reacts at a collision were 4.2 decades off, too high in 8, which misses, and is no better than guessing one value for all (rev-vdW-DF2 was 4.0 decades off, too high in 8, and misses). About half of those references are our estimates from the dose that saturates a face, whereas the calculation is for its best site. The 12 chances that H₂ or CH₄ reacts at a collision with a metal were 1.6 decades off, too high in 12, which passes (rev-vdW-DF2 was 1.0 decades off, too high in 10, and passes). The 43 full layers' densities were 27% off, which misses. On metals the outcome was right for 42 of 43 molecules that react on heating, and 18 of 27 that leave whole, which misses. Another 5 of its slowest cases hadn't ended. No rate was checked for a precursor of Mo, Ru or Hf, on a native oxide, or for any precursor on a layer.", "In r²SCAN+rVV10, 39 bound states moved by 0.02 eV on average (1% of the binding), and by 0.2 eV at most. The tops of 34 fastest reactions moved by 0.11 eV (11% of the barrier): four were lower by 0.1 to 0.5 eV, and three were higher, the worst by 0.8 and 1.2 eV. Once a slower reaction's top fell by 0.5 eV, which made it the fastest. Both searches share their potentials and their rules for sites, so they can miss the same path.", "Outside the rates, energies are electronic ones, extrapolated to no smearing, with no zero-point, thermal or entropy terms and no spin–orbit coupling. They hold for this slab and coverage, and the slab's size wasn't varied for this case.", "The face is one ideal slab, without steps, defects or impurities other than any that its description names, and it carries one such molecule in each cell.", "These are calculated steps on ideal slabs, and no forecast of whether or where a film grows, even where the methods agree. A rule that we built on such steps called 22 of 50 published cases of selective deposition rightly (44%), where always saying “no selectivity” gets 25.", "The SiOCH slab may not be in its lowest form. "], "doubts": ["This is one patch of 1.5 nm² of one glass, whose sites differ from each other and from other patches'. It has strained small rings, and hollows about 5 Å deep. Its methyls are all on top, where a real low-k film also has them inside, and often pores."], "binding": {"value": {"quantity": "adsorption energy, which is negative where it binds. With its sign turned it's the barrier to desorption, if none lies in the way of adsorption", "eV": {"r²SCAN+rVV10": -0.78, "HSE06-D3(BJ)": -0.87, "optB88-vdW": -0.95, "rev-vdW-DF2": -0.75, "ωB97M-V": -0.8, "r²SCAN+rVV10 in VASP": -0.8}, "agreement": "The slab's 5 methods with dispersion agree on the sign, and span 0.20 eV, or 26% of r²SCAN+rVV10's value."}, "relaxed_poses_above_the_lowest_in_r²SCAN+rVV10_eV": "0.00, 0.00, 0.08, 0.10, 0.16, 0.26, 0.31. These are the relaxations' own energies, before any search for a lower magnetic state.", "held_by": "1 dihydrogen bond between its H and the face's H", "shortest_distances_Å": {"its H to the face's H": 1.54}, "states": {"the surface alone": {"bonded_neighbours_Å": {"H107": "O106 0.96"}, "bader_charges_e": {"H107": 0.61}, "gap_eV": {"r²SCAN+rVV10": 6.29, "HSE06-D3(BJ)": 7.33}, "band_edges_from_the_vacuum_eV": {"r²SCAN+rVV10": {"highest_filled": -7.73, "lowest_empty": -1.43}, "HSE06-D3(BJ)": {"highest_filled": -8.57, "lowest_empty": -1.24}}, "dipole_e_Å": -0.13}, "the free molecule": {"bonded_neighbours_Å": {"Al110": "H112 1.60, H113 1.60, H111 1.60, N115 2.04", "H112": "Al110 1.60"}, "bader_charges_e": {"Al110": 2.32, "H112": -0.78}, "homo_lumo_gap_eV": {"r²SCAN+rVV10": 6.04, "HSE06-D3(BJ)": 6.26}}, "the bound molecule": {"bonded_neighbours_Å": {"H107": "O106 0.98", "Al110": "H111 1.59, H113 1.60, H112 1.62, N115 2.02", "H112": "Al110 1.62"}, "bader_charges_e": {"H107": 0.62, "Al110": 2.33, "H112": -0.75, "sum over the atoms from the gas": 0.06}, "gap_eV": {"r²SCAN+rVV10": 5.03, "HSE06-D3(BJ)": 5.81}, "dipole_e_Å": -0.44}}, "vibrations": {"method": "r²SCAN+rVV10, harmonic, with imaginary wavenumbers written as negative", "moving_atoms": "C3H12AlN", "zero_point_energy_less_the_reactants_eV": 0.05, "wavenumbers_per_cm": [3140, 3132, 3125, 3117, 3104, 3100, 3031, 3016, 3014, 1877, 1856, 1779, 1514, 1510, 1501, 1486, 1481, 1476, 1471, 1431, 1426, 1270, 1266, 1264, 1122, 1120, 1068, 1011, 1006, 847, 811, 771, 765, 603, 536, 535, 419, 412, 313, 308, 303, 279, 246, 225, 216, 106, 81, 64, 55, 46, 29]}, "positions_Å": "O106 11.30 0.66 15.78; H107 11.38 1.38 16.45; Al110 13.32 2.46 18.37; H111 13.39 1.69 19.76; H112 11.91 2.29 17.58; H113 13.92 3.94 18.27; C114 14.63 1.92 15.84; N115 14.62 1.42 17.24; C116 14.28 -0.03 17.24; C117 15.97 1.60 17.82; H118 13.65 1.76 15.40; H119 14.84 2.99 15.85; H120 15.39 1.40 15.26; H121 13.32 -0.17 16.75; H122 15.05 -0.59 16.72; H123 14.21 -0.36 18.28; H124 16.70 1.05 17.22; H125 16.21 2.66 17.84; H126 15.96 1.22 18.84"}, "reactions": [{"sort": "exchange of its H with the face's O–H", "equation": "O–H* + AlH₃(NMe₃) → O–AlH₂(NMe₃)* + H₂", "reacting_bonds": {"where_the_path's_search_began": "at an OH bonded to one Si, with that group's own hydrogen", "bonds_to_form": ["H107–H113", "Al110–O106"], "bonds_to_break": ["O106–H107", "Al110–H113"]}, "outcome": "One saddle was found on the path.", "values": [{"quantity": "barrier, from the bound molecule to the highest saddle", "eV": {"r²SCAN+rVV10": 0.48, "HSE06-D3(BJ)": 0.56, "optB88-vdW": 0.56, "rev-vdW-DF2": 0.53, "ωB97M-V": 0.61, "r²SCAN+rVV10 in VASP": 0.47}, "agreement": "The slab's 5 methods with dispersion span 0.13 eV, or 27% of r²SCAN+rVV10's value."}, {"quantity": "energy of the highest saddle, from the reactants apart", "eV": {"r²SCAN+rVV10": -0.3, "HSE06-D3(BJ)": -0.31, "optB88-vdW": -0.39, "rev-vdW-DF2": -0.23, "ωB97M-V": -0.19, "r²SCAN+rVV10 in VASP": -0.33}, "agreement": "The slab's 5 methods with dispersion agree on the sign, and span 0.20 eV, or 67% of r²SCAN+rVV10's value."}, {"quantity": "reaction energy with all the products on the surface, from the reactants apart", "eV": {"r²SCAN+rVV10": -2.01, "HSE06-D3(BJ)": -1.99, "optB88-vdW": -2.18, "rev-vdW-DF2": -1.95, "ωB97M-V": -2.02, "r²SCAN+rVV10 in VASP": -2.03}, "agreement": "The slab's 5 methods with dispersion agree on the sign, and span 0.23 eV, or 11% of r²SCAN+rVV10's value."}, {"quantity": "reaction energy with the by-product in the gas, from the reactants apart", "eV": {"r²SCAN+rVV10": -1.98, "HSE06-D3(BJ)": -1.93, "optB88-vdW": -2.11, "rev-vdW-DF2": -1.9, "ωB97M-V": -1.97, "r²SCAN+rVV10 in VASP": -1.99}, "agreement": "The slab's 5 methods with dispersion agree on the sign, and span 0.21 eV, or 11% of r²SCAN+rVV10's value."}, {"quantity": "desorption energy of the by-product, which includes the surface's relaxation afterwards, with no barrier searched for", "eV": {"r²SCAN+rVV10": 0.04, "HSE06-D3(BJ)": 0.06, "optB88-vdW": 0.07, "rev-vdW-DF2": 0.05, "ωB97M-V": 0.05, "r²SCAN+rVV10 in VASP": 0.04}, "agreement": "The slab's 5 methods with dispersion agree on the sign, and span 0.03 eV, about a value near zero."}], "states": [{"state": "the path's start", "is": "a minimum", "energy_eV": -0.52, "lengths_Å": {"H107–H113": 1.69, "Al110–O106": 2.69, "O106–H107": 0.97, "Al110–H113": 1.63}, "bonded_neighbours_Å": {"O106": "H107 0.97, Si71 1.61", "H107": "O106 0.97", "Al110": "H112 1.60, H111 1.60, H113 1.63, N115 2.04", "H113": "Al110 1.63"}, "bader_charges_e": {"O106": -1.49, "H107": 0.62, "Al110": 2.34, "H113": -0.76, "sum over the atoms from the gas": 0.06}, "gap_eV": {"r²SCAN+rVV10": 5.23, "HSE06-D3(BJ)": 5.95}, "dipole_e_Å": 0.24}, {"state": "the saddle", "is": "a saddle", "energy_eV": -0.3, "lengths_Å": {"H107–H113": 1.09, "Al110–O106": 2.02, "O106–H107": 1.17, "Al110–H113": 1.77}, "angles_deg": {"O106–H107–H113": 148, "Al110–H113–H107": 77, "H107–O106–Al110": 65, "H113–Al110–O106": 70}, "imaginary_wavenumber_per_cm": 860, "bonded_neighbours_Å": {"O106": "H107 1.17, Si71 1.61, Al110 2.02", "H107": "O106 1.17, Al110 1.86", "Al110": "H112 1.59, H111 1.60, H113 1.77, H107 1.86, O106 2.02, N115 2.09", "H113": "Al110 1.77"}, "bader_charges_e": {"O106": -1.56, "H107": 0.47, "Al110": 2.4, "H113": -0.6}, "gap_eV": {"r²SCAN+rVV10": 5.21, "HSE06-D3(BJ)": 5.96}, "dipole_e_Å": 0.19}, {"state": "the path's end", "is": "a minimum", "energy_eV": -2.01, "lengths_Å": {"H107–H113": 0.74, "Al110–O106": 1.73, "O106–H107": 5.87, "Al110–H113": 5.7}, "bonded_neighbours_Å": {"O106": "Si71 1.58, Al110 1.73", "H107": "H113 0.74", "Al110": "H111 1.59, H112 1.60, O106 1.73, N115 2.02", "H113": "H107 0.74"}, "bader_charges_e": {"O106": -1.69, "H107": -0.02, "Al110": 2.42, "H113": 0.02}, "gap_eV": {"r²SCAN+rVV10": 5.26, "HSE06-D3(BJ)": 6.04}, "dipole_e_Å": 0.26}, {"state": "the surface after the step", "is": "a minimum", "lengths_Å": {"Al110–O106": 1.74}, "bonded_neighbours_Å": {"O106": "Si71 1.58, Al110 1.74", "Al110": "H111 1.59, H112 1.60, O106 1.74, N115 2.02"}, "bader_charges_e": {"O106": -1.69, "Al110": 2.42}, "gap_eV": {"r²SCAN+rVV10": 5.27, "HSE06-D3(BJ)": 6.03}, "band_edges_from_the_vacuum_eV": {"r²SCAN+rVV10": {"highest_filled": -6.25, "lowest_empty": -0.98}, "HSE06-D3(BJ)": {"highest_filled": -6.82, "lowest_empty": -0.78}}, "dipole_e_Å": 0.22}, {"state": "the leaving gas", "is": "a molecule of H₂", "lengths_Å": {"H107–H113": 0.74}, "bonded_neighbours_Å": {"H107": "H113 0.74", "H113": "H107 0.74"}, "bader_charges_e": {"H107": 0.0, "H113": 0.0}, "homo_lumo_gap_eV": {"r²SCAN+rVV10": 10.91, "HSE06-D3(BJ)": 11.49}}], "vibrations_at_its_top": {"method": "r²SCAN+rVV10, harmonic, with imaginary wavenumbers written as negative", "moving_atoms": "C3H13AlNO", "zero_point_energy_less_the_reactants_eV": -0.03, "wavenumbers_per_cm": [3147, 3131, 3123, 3105, 3092, 3087, 3007, 2998, 2995, 1873, 1860, 1853, 1659, 1512, 1499, 1495, 1483, 1482, 1467, 1464, 1423, 1421, 1276, 1274, 1246, 1203, 1116, 1112, 1095, 1067, 1028, 1023, 861, 818, 784, 740, 695, 563, 494, 442, 427, 399, 336, 305, 297, 288, 261, 248, 243, 213, 120, 114, 93, 62, 47, 25, -835]}, "positions_Å": {"the saddle": "Si71 10.31 0.67 14.50; O106 11.14 0.81 15.87; H107 11.90 0.04 16.31; Al110 12.81 1.61 16.67; H111 13.43 2.21 15.32; H112 12.13 2.43 17.85; H113 12.83 -0.15 16.84; C114 14.53 1.02 18.99; N115 14.67 1.54 17.62; C116 15.17 2.93 17.67; C117 15.60 0.71 16.85; H118 13.83 1.63 19.54; H119 14.15 0.00 18.94; H120 15.50 1.01 19.50; H121 14.46 3.55 18.21; H122 16.14 2.97 18.17; H123 15.27 3.30 16.65; H124 16.60 0.72 17.31; H125 15.23 -0.32 16.83; H126 15.68 1.08 15.84", "the surface after the step": "Si71 10.32 0.72 14.53; O106 11.17 0.87 15.86; Al110 11.15 0.94 17.59; H111 12.32 1.82 18.23; H112 9.70 0.97 18.25; C114 10.77 -1.92 17.51; N115 11.76 -0.94 18.01; C116 11.90 -1.08 19.47; C117 13.06 -1.18 17.35; H118 9.80 -1.72 17.98; H119 10.68 -1.81 16.43; H120 11.09 -2.94 17.73; H121 10.94 -0.89 19.95; H122 12.24 -2.09 19.73; H123 12.62 -0.36 19.83; H124 13.41 -2.20 17.55; H125 12.95 -1.03 16.28; H126 13.79 -0.46 17.73"}}, {"sort": "loss of its NMe₃ to the gas", "equation": "AlH₃(NMe₃) → AlH₃* + NMe₃", "reacting_bonds": {"where_the_path's_search_began": "at an O atom bonded to two Si", "bonds_to_form": ["Al110–O80"], "bonds_to_break": ["Al110–N115"]}, "outcome": "One saddle was found on the path.", "doubts": ["Some of these results are doubtful; see the notes after them."], "values": [{"quantity": "barrier, from the bound molecule to the highest saddle", "eV": {"r²SCAN+rVV10": 0.87, "HSE06-D3(BJ)": 0.89, "optB88-vdW": 0.89, "rev-vdW-DF2": 0.85, "ωB97M-V": 0.84, "r²SCAN+rVV10 in VASP": 0.87}, "agreement": "The slab's 5 methods with dispersion span 0.05 eV, or 6% of r²SCAN+rVV10's value."}, {"quantity": "energy of the highest saddle, from the reactants apart", "eV": {"r²SCAN+rVV10": 0.08, "HSE06-D3(BJ)": 0.02, "optB88-vdW": -0.06, "rev-vdW-DF2": 0.1, "ωB97M-V": 0.04, "r²SCAN+rVV10 in VASP": 0.08}, "agreement": "The slab's 5 methods with dispersion disagree on the sign, and span 0.16 eV, about a value near zero."}, {"quantity": "reaction energy with all the products on the surface, from the reactants apart", "eV": {"r²SCAN+rVV10": -0.08, "HSE06-D3(BJ)": -0.16, "optB88-vdW": -0.27, "rev-vdW-DF2": -0.11, "ωB97M-V": -0.07, "r²SCAN+rVV10 in VASP": -0.09}, "agreement": "The slab's 5 methods with dispersion agree on the sign, and span 0.20 eV, about a value near zero."}, {"quantity": "reaction energy with the by-product in the gas, from the reactants apart", "eV": {"r²SCAN+rVV10": 0.44, "HSE06-D3(BJ)": 0.37, "optB88-vdW": 0.34, "rev-vdW-DF2": 0.39, "ωB97M-V": 0.44, "r²SCAN+rVV10 in VASP": 0.44}, "agreement": "The slab's 5 methods with dispersion agree on the sign, and span 0.10 eV, or 23% of r²SCAN+rVV10's value."}, {"quantity": "desorption energy of the by-product, which includes the surface's relaxation afterwards, with no barrier searched for", "eV": {"r²SCAN+rVV10": 0.53, "HSE06-D3(BJ)": 0.53, "optB88-vdW": 0.61, "rev-vdW-DF2": 0.5, "ωB97M-V": 0.51, "r²SCAN+rVV10 in VASP": 0.53}, "agreement": "The slab's 5 methods with dispersion agree on the sign, and span 0.11 eV, or 21% of r²SCAN+rVV10's value."}], "states": [{"state": "the saddle", "is": "a saddle", "energy_eV": 0.08, "lengths_Å": {"Al110–O80": 2.02, "Al110–N115": 3.37}, "angles_deg": {"N115–Al110–O80": 161}, "imaginary_wavenumber_per_cm": 85, "bonded_neighbours_Å": {"O80": "Si75 1.67, Si79 1.71, Al110 2.02", "Al110": "H111 1.59, H112 1.59, H113 1.60, O80 2.02", "N115": "C114 1.46, C117 1.46, C116 1.46"}, "bader_charges_e": {"O80": -1.73, "Al110": 2.34, "N115": -1.05}, "gap_eV": {"r²SCAN+rVV10": 4.06, "HSE06-D3(BJ)": 4.96}, "dipole_e_Å": -0.24}, {"state": "the path's end", "is": "a minimum", "energy_eV": -0.08, "lengths_Å": {"Al110–O80": 1.98, "Al110–N115": 4.41}, "bonded_neighbours_Å": {"O80": "Si75 1.67, Si79 1.72, Al110 1.98", "Al110": "H112 1.60, H113 1.60, H111 1.60, O80 1.98", "N115": "C114 1.46, C117 1.46, C116 1.46"}, "bader_charges_e": {"O80": -1.73, "Al110": 2.34, "N115": -1.06}, "gap_eV": {"r²SCAN+rVV10": 4.74, "HSE06-D3(BJ)": 5.67}, "dipole_e_Å": -0.07}, {"state": "the surface after the step", "is": "a minimum", "lengths_Å": {"Al110–O80": 1.98}, "bonded_neighbours_Å": {"O80": "Si75 1.67, Si79 1.72, Al110 1.98", "Al110": "H112 1.59, H111 1.59, H113 1.61, O80 1.98"}, "bader_charges_e": {"O80": -1.73, "Al110": 2.34}, "gap_eV": {"r²SCAN+rVV10": 5.05, "HSE06-D3(BJ)": 5.82}, "band_edges_from_the_vacuum_eV": {"r²SCAN+rVV10": {"highest_filled": -6.98, "lowest_empty": -1.93}, "HSE06-D3(BJ)": {"highest_filled": -7.54, "lowest_empty": -1.71}}, "dipole_e_Å": -0.57}], "notes_on_the_results": {"doubts": ["At the saddle none of the step's own bonds is clearly forming or breaking: each is either well beyond a bond's length or little changed by the unstable mode, in which H107 moves most. So it's either a very loose saddle or that of another motion on the way, such as a group's turning. Values that rest on it are this path's, and a better path may lie lower."]}}], "rates": {"about": "Rates are by transition-state theory, from each named method's energies on r²SCAN+rVV10's structures, with a value for each temperature. The spread is the range of the methods' logarithms. rev-vdW-DF2 and optB88-vdW are close kin, so their agreement shows little. Gases are ideal, with their translation, rigid rotation, symmetry number and spin. Calculated vibrations are r²SCAN+rVV10's harmonic ones, of the whole molecule and of the surface's light atoms that it engages. A small imaginary one counts as real, and any under 50 cm⁻¹ is raised to that. Estimated vibrations come from a rule of ours, which turns a gas's rigid motions into soft vibrations and is fitted to calculated ones, so their prefactors are only typical ones. On 919 calculated states, most of them outside that fit, it misses the free energy's thermal part by 12% on average (about 13-fold in a rate at 280 °C), and by far more with bulky ligands, so it's shifted to match a like calculated state where there is one. Every site is taken to cover 0.2 nm², to match the calculated one, to ignore its neighbours and to trap each molecule that strikes it while it's empty. Desorption follows from that by detailed balance. “At once” marks a constant over kT/h, about 10¹³ s⁻¹, where this theory fails and no spread is given. A reaction's rate is how fast an unreacted site is converted for good, if that were its only reaction. A product can fall back until its by-product leaves, or until a further step uses it up, which is assumed to take a second. Only the time that a site spends unreacted is counted, so a rate can exceed that step's. The rate includes the wait for a molecule, so it can't exceed the collisions, and methods that all reach that limit may still differ on the barrier. Tunnelling, other conformers and a weakly bound molecule's free gliding are left out, so the spread isn't the whole error. These are single steps on an ideal face, and not rates of growth.", "celsius": [150, 250, 350, 450], "gas_pressure_Pa": 10, "log10_collisions_with_a_site_per_second": [4.4, 4.4, 4.3, 4.3], "the_whole_molecule": {"vibrations": "calculated", "entropy_of_adsorption_J_per_mol_K_at_250_C_and_1_bar": -159, "desorption": {"log10_prefactor_per_second_at_250_C": 16.5, "arrhenius_activation_energy_eV_at_250_C": {"r²SCAN+rVV10": 0.66, "rev-vdW-DF2": 0.63, "optB88-vdW": 0.83, "HSE06-D3(BJ)": 0.74, "ωB97M-V": 0.68}, "log10_rate_constant_per_second": {"r²SCAN+rVV10": [8.6, 10.1, 11.1, 11.8], "rev-vdW-DF2": [8.9, 10.4, 11.3, 12.0], "optB88-vdW": [6.5, 8.5, 9.7, 10.6], "HSE06-D3(BJ)": [7.6, 9.3, 10.4, 11.2], "ωB97M-V": [8.3, 9.9, 10.9, 11.7], "spread": [2.4, 1.9, 1.6, 1.4]}}, "log10_share_of_sites_taken_if_it_did_not_react": {"r²SCAN+rVV10": [-4.1, -5.7, -6.8, -7.5], "rev-vdW-DF2": [-4.5, -6.0, -7.0, -7.7], "optB88-vdW": [-2.1, -4.1, -5.4, -6.3], "HSE06-D3(BJ)": [-3.2, -4.9, -6.1, -6.9], "ωB97M-V": [-3.9, -5.5, -6.6, -7.4], "spread": [2.4, 1.9, 1.6, 1.4]}}, "reactions": [{"equation": "O–H* + AlH₃(NMe₃) → O–AlH₂(NMe₃)* + H₂", "vibrations": "calculated", "over_its_transition_state_from_the_bound_molecule": {"log10_prefactor_per_second_at_250_C": 11.7, "arrhenius_activation_energy_eV_at_250_C": {"r²SCAN+rVV10": 0.38, "rev-vdW-DF2": 0.43, "optB88-vdW": 0.46, "HSE06-D3(BJ)": 0.46, "ωB97M-V": 0.51}, "log10_rate_constant_per_second": {"r²SCAN+rVV10": [7.2, 8.0, 8.6, 9.0], "rev-vdW-DF2": [6.6, 7.6, 8.2, 8.7], "optB88-vdW": [6.2, 7.2, 7.9, 8.5], "HSE06-D3(BJ)": [6.2, 7.3, 8.0, 8.5], "ωB97M-V": [5.6, 6.8, 7.5, 8.1], "spread": [1.6, 1.2, 1.1, 0.9]}}, "log10_reverse_rate_constant_per_second": {"r²SCAN+rVV10": [-9.9, -6.1, -3.5, -1.7], "rev-vdW-DF2": [-10.1, -6.2, -3.6, -1.8], "optB88-vdW": [-10.8, -6.8, -4.1, -2.2], "HSE06-D3(BJ)": [-9.5, -5.8, -3.3, -1.5], "ωB97M-V": [-11.3, -7.2, -4.5, -2.5], "spread": [1.8, 1.4, 1.2, 1.0]}, "desorption_of_its_by_product": {"log10_rate_constant_per_second": {"r²SCAN+rVV10": ["at once", "at once", "at once", 13.0], "rev-vdW-DF2": ["at once", "at once", 13.1, 13.0], "optB88-vdW": ["at once", 13.0, 12.9, 12.8], "HSE06-D3(BJ)": ["at once", 13.0, 13.0, 12.9], "ωB97M-V": ["at once", "at once", 13.0, 12.9], "spread": [null, null, null, 0.2]}}, "log10_chance_that_a_colliding_molecule_reacts_before_it_leaves": {"r²SCAN+rVV10": [-1.4, -2.1, -2.5, -2.8], "rev-vdW-DF2": [-2.3, -2.8, -3.1, -3.3], "optB88-vdW": [-0.5, -1.2, -1.8, -2.2], "HSE06-D3(BJ)": [-1.4, -2.0, -2.5, -2.8], "ωB97M-V": [-2.7, -3.1, -3.4, -3.6], "spread": [2.2, 1.9, 1.6, 1.4]}, "log10_rate_per_site_per_second_if_it_were_the_only_reaction": {"r²SCAN+rVV10": [3.0, 2.3, 1.9, 1.5], "rev-vdW-DF2": [2.1, 1.6, 1.2, 1.0], "optB88-vdW": [3.9, 3.1, 2.6, 2.2], "HSE06-D3(BJ)": [3.1, 2.3, 1.9, 1.6], "ωB97M-V": [1.7, 1.2, 1.0, 0.8], "spread": [2.2, 1.9, 1.6, 1.4]}}, {"equation": "AlH₃(NMe₃) → AlH₃* + NMe₃", "vibrations": "calculated and estimated", "over_its_transition_state_from_the_bound_molecule": {"log10_prefactor_per_second_at_250_C": 11.7, "log10_rate_constant_per_second": {"r²SCAN+rVV10": [1.9, 3.8, 5.0, 5.9], "rev-vdW-DF2": [2.1, 3.9, 5.2, 6.1], "optB88-vdW": [1.6, 3.5, 4.8, 5.8], "HSE06-D3(BJ)": [1.7, 3.6, 4.9, 5.8], "ωB97M-V": [2.2, 4.0, 5.2, 6.1], "spread": [0.6, 0.5, 0.4, 0.3]}}, "log10_rate_per_site_per_second_if_it_were_the_only_reaction": {"r²SCAN+rVV10": [-2.7, -2.1, -1.8, -1.6], "rev-vdW-DF2": [-2.5, -2.1, -1.9, -1.7], "optB88-vdW": [-1.3, -0.8, -0.6, -0.6], "HSE06-D3(BJ)": [-1.8, -1.4, -1.2, -1.1], "ωB97M-V": [-2.5, -1.8, -1.5, -1.3], "spread": [1.4, 1.3, 1.3, 1.1]}}]}, "run_times": ["relaxations with a learned potential, and not DFT, 2 runs (126 atoms): 2 to 54 s each on one shared H100.", "anneals by molecular dynamics, and relaxations with a learned potential, and not DFT, 3 runs (113 to 126 atoms): 38 to 53 s each on one shared H100.", "search for poses with the learned potential PET-MAD-S 1.6.0 and D3 (126 atoms): 1,550 s on 16 vCPUs (Intel Xeon).", "r²SCAN+rVV10 relaxation in our DFT code, with the learned potential PET-MAD choosing the steps, 14 runs (109 to 126 atoms): 33 to 249 s each on 16 vCPUs (AMD EPYC, Intel Xeon).", "r²SCAN+rVV10 single point in our DFT code, with a search for lower electronic states, 14 runs (109 to 126 atoms): 41 to 243 s each on 16 vCPUs (AMD EPYC, Intel Xeon).", "r²SCAN+rVV10 relaxation of a molecule in our DFT code, with the learned potential PET-MAD choosing the steps, 3 runs (2 to 17 atoms): 16 to 101 s each on 8 vCPUs (AMD EPYC, Intel Xeon).", "r²SCAN+rVV10 single point of a molecule in our DFT code, with a search for lower electronic states, 3 runs (2 to 17 atoms): 24 to 95 s each on 8 vCPUs (AMD EPYC, Intel Xeon).", "search for the step's paths with the learned potential PET-MAD and D3(BJ), 2 runs (126 atoms): 3,796 to 5,739 s each on 16 vCPUs (AMD EPYC, Intel Xeon).", "first guesses at the step's saddles with the learned potential PET-MAD and D3(BJ), 2 runs (126 atoms): 326 to 477 s each on 16 vCPUs (AMD EPYC, Intel Xeon).", "searches for saddles and their ends with a learned potential, and not DFT, 6 runs (126 atoms): 31 to 212 s each on one shared H100.", "checks of the proposed structures with the learned potential PET-MAD and D3(BJ), 2 runs (126 atoms): 225 to 356 s each on 8 vCPUs (AMD EPYC).", "r²SCAN+rVV10 search for saddles and their ends in our DFT code, with the learned potential PET-MAD choosing the steps, 2 runs (126 atoms): 586 to 1,122 s each on 32 vCPUs (AMD EPYC).", "rev-vdW-DF2 single point of a molecule in our DFT code, with a search for lower electronic states, 3 runs (2 to 17 atoms): 15 to 34 s each on 8 vCPUs (AMD EPYC).", "optB88-vdW single point of a molecule in our DFT code, with a search for lower electronic states, 3 runs (2 to 17 atoms): 14 to 35 s each on 8 vCPUs (AMD EPYC).", "HSE06-D3(BJ) single point of a molecule in our DFT code, with a search for lower electronic states, 3 runs (2 to 17 atoms): 16 to 45 s each on 8 vCPUs (AMD EPYC).", "ωB97M-V single point of a molecule in our DFT code, with a search for lower electronic states, 3 runs (2 to 17 atoms): 40 to 99 s each on 8 vCPUs (AMD EPYC).", "rev-vdW-DF2 single point in our DFT code, with a search for lower electronic states, 2 runs (109 to 126 atoms): 36 to 187 s each on 16 vCPUs (AMD EPYC, Intel Xeon).", "optB88-vdW single point in our DFT code, with a search for lower electronic states, 2 runs (109 to 126 atoms): 33 to 135 s each on 16 vCPUs (AMD EPYC, Intel Xeon).", "HSE06-D3(BJ) single point in our DFT code, with a search for lower electronic states (109 atoms): 15 s on one H200.", "ωB97M-V single point in our DFT code, with a search for lower electronic states (109 atoms): 31 s on one H200.", "rev-vdW-DF2 single points on 4 structures in our DFT code, with a search for lower electronic states, 2 runs (126 atoms): 425 to 905 s each on 16 vCPUs (Intel Xeon).", "optB88-vdW single points on 4 structures in our DFT code, with a search for lower electronic states, 2 runs (126 atoms): 200 to 644 s each on 16 vCPUs (AMD EPYC, Intel Xeon).", "HSE06-D3(BJ) single points on 4 structures in our DFT code, with a search for lower electronic states, 2 runs (126 atoms): 1,028 to 1,684 s each on 16 vCPUs (AMD EPYC, Intel Xeon).", "ωB97M-V single points on 4 structures in our DFT code, with a search for lower electronic states, 2 runs (126 atoms): 1,778 to 3,932 s each on 16 vCPUs (AMD EPYC, Intel Xeon).", "r²SCAN+rVV10 force constants by finite differences in our DFT code, 9 runs (109 to 126 atoms): 136 to 1,818 s each on 16 vCPUs (AMD EPYC, Intel Xeon).", "r²SCAN+rVV10 force constants by finite differences in our DFT code, 2 runs (2 to 17 atoms): 39 to 853 s each on 8 vCPUs (AMD EPYC).", "HSE06-D3(BJ) single point in our DFT code, with a search for lower electronic states (126 atoms): 256 s on 16 vCPUs (AMD EPYC).", "ωB97M-V single point in our DFT code, with a search for lower electronic states (126 atoms): 538 s on 16 vCPUs (AMD EPYC)."]}